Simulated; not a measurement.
{"formula": "Ag2GeS3", "space_group": "Cc", "property": "band gap", "method": {"name": "HSE06, without phonons or spin–orbit coupling, but for the values that name the coupling", "program": "dft", "known_error": "In our tests on 80 compounds of Cu or Ag, HSE06 missed the measured gap by 0.35 eV on average, and was usually too narrow."}, "caution": "The crystal's structure or ground state is in some doubt; see the notes after the results.", "structure": {"cell": {"a": 6.739, "b": 12.374, "c": 6.636, "beta": 105.4}, "sites": [["Ag", "4a", 0, 0.0972, 0], ["Ag", "4a", 0.0209, 0.2593, 0.511], ["Ge", "4a", 0.475, 0.0804, 0.4804], ["S", "4a", 0.1058, 0.4335, 0.3431], ["S", "4a", 0.125, 0.2754, 0.9026], ["S", "4a", 0.1405, 0.0812, 0.3999]], "relaxed_in": "r²SCAN", "starting_structure": "a calculated one from the Open Quantum Materials Database"}, "values": {"band_gap_eV": 1.54, "gap_type": "direct", "valence_top_at": "Γ", "conduction_bottom_at": "Γ", "least_direct_gap_eV": 1.54, "band_gap_with_spin_orbit_eV": 1.53}, "measured": ["Measured on Ag2GeS3 (Cmc21): band gap 1.98 eV (optical absorption edge).", "Measured on Ag2GeS3 (Cmc21): band gap 2.04 eV (powder, UV-vis diffuse reflectance).", "Measured on Ag2GeS3 (Cmc21): smallest direct gap 2.13 eV (powder, UV-vis diffuse reflectance)."], "ground_state": {"method": "r²SCAN", "program": "dft", "energy_above_hull_meV_per_atom": 7, "band_gap_eV": 0.88, "magnetic_order": "none"}, "notes_on_the_results": {"notes": ["The gap with spin–orbit coupling is HSE06's, less the 0.01 eV that the coupling takes from the gap in r²SCAN on this structure.", "The remaining notes are on the crystal's structure and ground state.", "Started from a learned potential's guess instead, DFT relaxes the crystal into another form, with space group Cc and 21.77 Å³ per atom, which is 7 meV per atom lower.", "The crystal lies 7 meV per atom above another structure of this formula, one from our own calculations in space group Cc too but with its atoms arranged differently."]}, "run_times": {"this_property": ["HSE06 single point with band energies (12 atoms, 4×4×4 k-mesh, bands at 1 k-point): 70 s on 16 vCPUs (AMD EPYC).", "r²SCAN+SOC single point with band energies (12 atoms, 60 k-points, with a search for the band edges): 4.3 min on 16 vCPUs (AMD EPYC).", "Together these used 87 vCPU-minutes.", "Of these, the runs added for a study of the band edges with spin–orbit coupling used 69 vCPU-minutes."]}}